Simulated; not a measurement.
{"formula": "Ni6AlSi", "space_group": "P4/mmm", "property": "plasma frequency and Fermi velocity", "method": {"name": "r²SCAN", "program": "The DFT code and BoltzTraP2 26.3.1", "known_error": "In our tests on 28 metals, its plasma frequencies missed the measured ones by 13% in the median and were mostly too high, most of all in the magnets Fe and FeSn, at 1.7 and 2.6 times the measured."}, "notes": ["BoltzTraP2 interpolated the bands from 550 irreducible k-points. The sums over the Fermi surface are at 300 K, without spin–orbit coupling. The plasma frequency is Drude's, unscreened. All electrons are taken to have one mean free path λ, which isn't calculated. Correlations that make electrons heavier are left out."], "caution": "The crystal's structure or ground state is in some doubt; see the notes after the results.", "structure": {"cell": {"a": 3.612, "c": 6.577}, "sites": [["Ni", "1a", 0, 0, 0], ["Ni", "1d", 0.5, 0.5, 0.5], ["Ni", "4i", 0, 0.5, 0.2408], ["Al", "1b", 0, 0, 0.5], ["Si", "1c", 0.5, 0.5, 0]], "relaxed_in": "r²SCAN", "starting_structure": "a calculated one from the Open Quantum Materials Database"}, "values": {"plasma_frequency_eV": 4.42, "rms_fermi_velocity_1e5_m_per_s": 3.66, "resistivity_times_mean_free_path_1e-16_ohm_m2": 9.92, "lowest_plasma_frequency_eV": 3.65, "highest_plasma_frequency_eV": 5.67, "resistivity_times_mean_free_path_along_best_axis_1e-16_ohm_m2": 6.3, "resistivity_times_mean_free_path_along_worst_axis_1e-16_ohm_m2": 13.9}, "ground_state": {"method": "r²SCAN", "program": "dft", "energy_above_hull_meV_per_atom": 42, "magnetic_order": "none"}, "notes_on_the_results": {"notes": ["The plasma frequency is 3.65 eV in the ab plane and 5.67 along c, with a root mean square of 4.42. On their own k-mesh, these sums have 0.60 states per eV and atom at the Fermi level.", "The resistivity times λ is 13.9 × 10⁻¹⁶ Ω m² in the ab plane and 6.30 along c, with a harmonic mean of 9.92.", "The remaining notes are on the crystal's structure and ground state.", "The crystal's relaxation moved far from the starting structure.", "Another structure of this formula, one from the Materials Project in space group P4/mmm too but with its atoms arranged differently, lies 42 meV per atom below the crystal."]}, "run_times": {"this_property": ["r²SCAN single point with band energies, 2 runs (8 atoms, 486 k-points): 13 s (bands at 90 k-points) and 19 s (bands at 220 k-points) on 4 vCPUs (AMD EPYC).", "r²SCAN single point with band energies, 3 runs (8 atoms, 486 k-points): from 10 s (bands at 320 k-points) to 13 s (bands at 550 k-points) on 16 vCPUs (AMD EPYC), summing to 34 s.", "BoltzTraP2, band interpolation and Boltzmann transport, 3 runs (8 atoms, 9 bands): from 6 s (90 irreducible k-points) to 11 s (550 irreducible k-points) on 4 vCPUs (AMD EPYC), summing to 25 s.", "Together these used 13 vCPU-minutes."]}}